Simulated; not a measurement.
{"formula": "Ni3Ir2Pt2", "space_group": "C2/m", "property": "magnetocrystalline anisotropy and orbital moments", "method": {"name": "r²SCAN with spin–orbit coupling, in the projected form, by second variation, summed by tetrahedra, without the spins' canting", "program": "dft", "known_error": "On 20 ferromagnetic metals in our tests, given their measured structures and orders, it had the measured easy direction for 16 and the anisotropy constant within a factor of two for 10, but another order can reverse its sign. r²SCAN has no unique form for spins that can tilt. On 60 random magnets with small cells, in the DFT code but with smearing, older PAW data and coarser k-meshes, the spin–orbit part in its multicollinear form, which we trust less, differed from the projected form's by a median of 21%, and had the other sign for 6."}, "notes": ["The anisotropy field is 2K/M, the magnetic hardness is √(K/μ₀M²), and the bound on the energy product is for a coercivity as large as that field.", "With so heavy an element, second variation can be a third off a self-consistent result.", "The anisotropy is for 0 K, and includes the dipolar energy. We haven't tested the orbital moments against measurements.", "An element's sites are numbered as they come in the structure.", "The remaining notes are on the crystal's structure and ground state.", "r²SCAN can give a metal moments that are too large, or that the real one lacks, and can choose the wrong order."], "structure": {"cell": {"a": 8.446, "b": 3.761, "c": 5.882, "beta": 98.62}, "sites": [["Ni", "2a", 0, 0, 0], ["Ni", "4i", 0.2885, 0, 0.8564], ["Ir", "4i", 0.1435, 0, 0.4293], ["Pt", "4i", 0.4244, 0, 0.2663]], "relaxed_in": "r²SCAN", "starting_structure": "a calculated one from the Alexandria database"}, "values": {"anisotropy_constant_MJ_per_m3": 6.39, "anisotropy_energy_meV_per_magnetic_atom": 1.2, "easy_axis": "[0.20 0 1]", "hard_axis": "[1 0 −0.20]", "direction_is_clear_of_the_k_point_error": true, "anisotropy_field_T": 31, "magnetic_hardness_parameter": 5.43, "bound_on_the_energy_product_kJ_per_m3": 54, "spin_magnetisation_T": 0.52, "orbital_moments_μB": {"spins along [0.20 0 1]": {"Ni1": 0.052, "Ni2": 0.039, "Ir": 0.053, "Pt": 0.072}, "spins along b": {"Ni1": 0.04, "Ni2": 0.018, "Ir": 0.07, "Pt": 0.081}}}, "ground_state": {"method": "r²SCAN", "program": "dft", "energy_above_hull_meV_per_atom": 83, "magnetic_order": "ferromagnetic"}, "notes_on_the_results": {"notes": ["Spin–orbit coupling is added to the collinear state by second variation. In r²SCAN the spin moments within atomic spheres are Ni1 0.89, Ni2 0.97, Ir 0.47, Pt 0.30 μB. The magnetic atoms are taken to be those of Ni1 and Ni2.", "The easiest direction is [0.20 0 1]. Spins along b cost 1.23 meV per magnetic atom more, and along [1 0 −0.20], the hardest, 3.04. The barrier between the first two is K = 6.39 MJ/m³, to within about 0.14 from the k-points and how they are summed.", "In meV per magnetic atom, the energy along b less that along [0.20 0 1] is made of +1.18 from spin–orbit coupling in second variation with smearing, +0.05 from removing the smearing and +0.00 from the dipolar fields between the atoms (without a sample's shape). Half the change in each element's spin–orbit energy is Ni −0.19, Ir +0.67, Pt +0.57. That splits what two elements cause together equally between them, and would add up to the first part if second order were exact.", "Orbital moments are means over a site's atoms, projected on orthogonalised (Löwdin) atomic orbitals, in second variation, and positive where parallel to the atom's spin.", "The dipolar part is summed over the spin density of the run without spin–orbit coupling. It leaves out each atom's field on itself, taking an atom to be all the points that lie nearest to it.", "In its projected form, r²SCAN sees the spin density only along the direction that is being tested, so a tilt of the spins away from that direction has no exchange field. Symmetry lets the spins cant when they lie along some of these directions. The projected form leaves out the energy of that canting, which can exceed the whole anisotropy, and reverse its sign.", "The finest k-mesh has 12,960 points. The directions' energies are summed on it by tetrahedra, which have no smearing but converge more slowly with the k-mesh. The density, the spin and orbital moments and the elements' shares have a Gaussian smearing of 0.1 eV. The PAW data and the cutoff, of 627 eV, are the defaults of the DFT code."]}, "run_times": {"this_property": ["r²SCAN single point (7 atoms, 480 k-points, spin-polarised): 32 s on 8 vCPUs (Intel Xeon).", "NumPy and SciPy, dipolar sum over the spin density: 3 s on 8 vCPUs (Intel Xeon).", "r²SCAN single point with force-theorem magnetic anisotropy, continued from the converged state, 2 runs (7 atoms, 480 k-points, spin-polarised): 4.6 min (3,840-point k-mesh for the non-self-consistent bands) and 11 min (12,960-point k-mesh for the non-self-consistent bands) on 8 vCPUs (Intel Xeon).", "Together these used 2.1 vCPU-hours."]}}